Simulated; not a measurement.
{"formula": "HgBeTe2", "space_group": "Cm", "property": "piezoelectric response", "method": {"name": "r²SCAN+rVV10, from the Berry phases and stresses of strained cells, the Born charges and the vibrations at Γ, at 0 K, with the response to a field in r²SCAN", "program": "dft", "known_error": "In our tests of r²SCAN on three crystals like wurtzite, d₃₃ was 2 to 20% from the measured one, and a soft crystal's coefficients, or those whose electrons' and atoms' parts largely cancel, can be much further off."}, "notes": ["The coefficients are the independent ones of one domain, in Voigt's notation, with x along a and y in the plane of a and b. e is for a held strain, and d for a free crystal. Both change sign in the inverted crystal.", "The values leave out spin–orbit coupling.", "The remaining notes are on the crystal's structure and ground state.", "Without spin–orbit coupling, a narrow gap in r²SCAN+rVV10 of a compound of Sb, Te, Hg or Tl can be too wide as well as too narrow.", "With spin–orbit coupling a gap in r²SCAN+rVV10 is usually too narrow, so it needn't be nearer the real one than the gap without."], "caution": "Some of these results are doubtful; see the notes after them.", "structure": {"cell": {"a": 14.12, "b": 4.239, "c": 7.535, "beta": 98.85}, "sites": [["Hg", "2a", 0, 0, 0], ["Hg", "2a", 0.2409, 0, 0.722], ["Be", "2a", 0.4896, 0, 0.47], ["Be", "2a", 0.7483, 0, 0.2392], ["Te", "2a", 0.2015, 0, 0.0754], ["Te", "2a", 0.4415, 0, 0.7651], ["Te", "2a", 0.6643, 0, 0.5006], ["Te", "2a", 0.9237, 0, 0.3214]], "relaxed_in": "r²SCAN+rVV10", "starting_structure": "a calculated one from the Alexandria database"}, "values": {"largest_longitudinal_e_C_per_m2": 0.17, "largest_longitudinal_d_pC_per_N": 3.0, "largest_shear_d_pC_per_N": 4.3, "size_of_hydrostatic_d_pC_per_N": 0.8, "largest_longitudinal_g_mV_m_per_N": 23.2, "largest_thickness_coupling_k2_percent": 0.2, "largest_shear_thickness_coupling_k2_percent": 0.4, "largest_clamped_film_e31f_C_per_m2": 0.21, "largest_harvesting_figure_GPa": 0.34, "e_C_per_m2": {"e11": 0.1, "e12": -0.04, "e13": -0.03, "e15": 0.06, "e24": 0.07, "e26": 0.0, "e31": -0.02, "e32": -0.13, "e33": 0.08, "e35": -0.12}, "d_pC_per_N": {"d11": 1.4, "d12": -1.0, "d13": -0.1, "d15": 2.7, "d24": 2.8, "d26": -0.7, "d31": -0.2, "d32": -2.1, "d33": 1.6, "d35": -4.0}, "elastic_constants_GPa": {"C11": 92.5, "C12": 25.5, "C13": 34.3, "C22": 81.0, "C23": 39.4, "C33": 88.0, "C44": 28.5, "C55": 24.3, "C66": 17.8, "C15": 1.4, "C25": 5.0, "C35": -8.3, "C46": 6.4}}, "ground_state": {"method": "r²SCAN+rVV10", "program": "dft", "energy_above_hull_meV_per_atom": 35, "magnetic_order": "none"}, "notes_on_the_results": {"notes": ["The longitudinal e is largest in size along (x, y, z) = (−0.47, 0.00, 0.88), at +0.17 C/m². Of that, −0.74 comes from the electrons with the atoms held, and +0.91 from the atoms' shifts.", "A plate's most nearly longitudinal thickness vibration has a coupling k² of up to 0.2%, with the plate's normal along (x, y, z) = (−0.46, 0.00, 0.89). Along it, the static permittivity with the cell held is 14.3, and the stiffness against stretching is 97 GPa. A shear thickness vibration's k² is up to 0.4%, with the normal along (x, y, z) = (−0.91, 0.00, 0.41). Its motion is along (x, y, z) = (0.41, 0.00, 0.91), with an e of 0.13 C/m² in size and a stiffness at zero field of 31.2 GPa. The static permittivity along that normal is 14.4.", "In a film that its substrate holds in the plane, the transverse coefficient e₃₁,f, which is the charge on its faces for a stretch in the plane, is up to 0.21 C/m² in size, with the film's normal along (x, y, z) = (−0.49, 0.00, 0.87). With that normal, e₃₁,f is −0.21 C/m² for a stretch along (x, y, z) = (0.87, 0.00, 0.49), against −0.15 for one across that. Of the −0.21, +0.67 comes from the electrons with the atoms held, and −0.88 from the atoms' shifts. The harvesting figure e₃₁,f²/ε is up to 0.34 GPa, with the normal along (x, y, z) = (−0.48, 0.00, 0.87), where the film's relative permittivity is 14.4.", "In size, the largest longitudinal d is 3.0 pC/N, along (x, y, z) = (−0.48, 0.00, 0.87). The largest voltage coefficient g of a plate with electrodes on its faces, which is d over the free crystal's permittivity, both along its normal, is 23.2 mV m/N, along (x, y, z) = (−0.47, 0.00, 0.88). The largest shear coefficient of any cut is 4.3 pC/N in size, with the field along (x, y, z) = (−0.93, 0.00, 0.38), and the shear in a plane that contains the field. The hydrostatic coefficient, which is the polarisation that an equal pressure on all sides gives, is 0.8 pC/N in size.", "The electrons' and the atoms' parts largely cancel, so e and the figures that follow from it are rough.", "The lowest vibration at Γ, at 19 cm⁻¹, is too near zero to tell whether the crystal would distort."]}, "run_times": {"this_property": ["r²SCAN+rVV10 finite-difference Γ-point phonons with their ground state (8 atoms, 108 k-points): 3.4 min on 16 vCPUs (Intel Xeon).", "r²SCAN DFPT permittivity and Born charges with their ground state (8 atoms, 108 k-points, 288-point k-mesh for the density and further k-points of its own for the field's response): 2.4 min on 16 vCPUs (Intel Xeon).", "r²SCAN+rVV10 single point with Berry-phase polarisation, 9 runs (8 atoms, 320 k-points): 18 to 53 s each on 16 vCPUs (Intel Xeon), summing to 4.5 min.", "Together these used 2.8 vCPU-hours."]}}